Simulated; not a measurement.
{"material": "amorphous SiO₂/largely crystalline HfO₂ with an oxide layer of 75% Gd and 25% Mg", "family": "dipole layers between amorphous silica and largely crystalline hafnia", "design": {"dopant": "Gd", "codopant": "Mg", "share": 25}, "added_cations_1e14_per_cm2": {"Gd": 5.44, "Mg": 1.81}, "method": "Learned potentials made this structure. NEP89 quenched the two films, and PET-MAD relaxed them, and then, with every mass set to 25 u, melted the middle of the stack at 5000 K, held it at 3200 K for 4.5 ps, cooled it to 1400 K in 9 ps and then to 100 K, and relaxed it. r²SCAN in VASP at 420 eV (PAW, Γ point, dipole correction) then relaxed it for up to 12 steps, towards 0.12 eV/Å. Atoms tagged 0 stayed where the potentials put them, and those tagged 2 moved as one body. A threshold shift is the vacuum step of a blank, which is the same stack with a layer of HfO₂, less this stack's. The learned potential is poor for open 4f shells, so it melted Y in place of Gd, and only the DFT relaxation tells the two apart. There Gd is trivalent, with its 4f electrons held in the core, so their levels are left out of the gap. Our DFT code has no PAW file of Eu, Gd or Yb with 4f in the core, so VASP calculated these cells. The undoped ones are our DFT code's.", "check_against_measurements": "This method missed its check: for six elements, differences between mean shifts were 0.32 V off, where 0.25 was allowed and predicting no change gives 0.44. That supports a large change's direction, and not its size. The other quantities are unchecked. Measured with Gd alone, in other stacks: about −0.35 V from a cap of unknown dose, though +0.11 V without the gate's silicon overlayer (Caraveo-Frescas et al., Applied Physics Letters, 2012).", "limits": "There is no silicon channel, gate metal or fixed charge, and the layer was put at the interface by hand. The potentials have no explicit long-range electrostatics. PET-MAD's energies favour large dipoles more than r²SCAN's do, so it probably exaggerates differences between layers. The slab's free faces can set its gap. The melt's height is fixed by an assumed volume for each oxide, which the added thickness mostly repeats.", "note": "This is one small glass. Its step scatters from glass to glass by 0.6 to 1.2 V, depending on the layer, so only the mean of many is a prediction. A state's shares are of its weight inside VASP's PAW spheres, and another division would give other shares.", "zero_of_the_shifts": "The blank only adds HfO₂ to HfO₂, which should shift nothing, yet its vacuum step lies 0.26 ± 0.05 V from that of the stack with no layer, for an unknown cause. So the zero of these shifts is unsure by about that much, and those from the blank were mostly more negative than the measured ones.", "threshold_shift_of_all_cells_V": {"mean": -0.456, "standard_error": 0.075, "cells": 126, "mean_from_the_stack_with_no_layer": -0.186}, "r2SCAN": {"vacuum_step_hafnia_less_silica_eV": -0.536, "slab_gap_eV": 4.289, "highest_filled_state_shares": {"O": 0.89, "Si": 0.0, "Hf": 0.02, "Gd": 0.08, "Mg": 0.0}, "lowest_empty_state_shares": {"O": 0.22, "Si": 0.01, "Hf": 0.36, "Gd": 0.41, "Mg": 0.0}, "threshold_shift_V": -0.348, "largest_force_left_eV_per_angstrom": 0.165, "dopants": {"Gd": {"effective_coordination_number": 4.84, "oxygen_bond_angstrom": 2.245, "share_of_its_oxygens_on_Si": 0.21, "share_of_its_oxygens_on_Hf": 0.75}, "Mg": {"effective_coordination_number": 4.39, "oxygen_bond_angstrom": 2.051, "share_of_its_oxygens_on_Si": 0.11, "share_of_its_oxygens_on_Hf": 0.89}}, "Si_O_Si_bridges": 46, "oxygens_on_one_Si": 4, "O_O_bonds": 0}, "structure_from_the_learned_potentials": {"cell_angstrom": [10.5, 10.5, 29.0], "elements": "O Si O O O O Si O O O Si O O Si O O Si Si Si O O Si O O O Si Si O Si O O O Si O O Si Si O O Si O Si O Si O O O O Si Si O O Si O O Si O O Si O O O O O O O Si O O O Si O O O Hf O O O O O Hf O O Hf O O Hf O O O Hf O O O Hf O O O Hf O Hf O O O O O O O O O O O Hf O O Hf Hf Hf O O Hf O O Hf Hf Hf Hf Hf Hf Hf O O O Hf Hf Hf O O O O O O Hf O Gd Gd O O O Gd Mg O O Gd Gd Mg O O O Gd O O O", "tags": "0100100010110011011101001011001101001001100010000001001000010111011011111122122211121122122121122121112221121222221121222221212221111111211112121111111111111111111", "positions_angstrom": [[7.891, 5.193, 6.384], [9.331, 1.914, 10.498], [6.822, 0.282, 8.113], [1.609, 0.13, 8.064], [1.241, 1.097, 14.442], [0.536, 1.276, 5.942], [8.693, 3.921, 7.048], [8.406, 7.182, 8.085], [2.044, 9.594, 10.352], [0.491, 7.145, 7.977], [9.057, 4.695, 10.132], [7.835, 1.914, 9.884], [2.058, 3.404, 5.434], [9.74, 7.282, 9.024], [9.849, 6.084, 10.091], [6.994, 9.107, 10.192], [4.563, 2.6, 8.322], [2.851, 7.278, 11.561], [3.736, 4.693, 11.557], [5.353, 4.762, 11.823], [5.439, 8.671, 7.817], [0.725, 8.862, 11.056], [3.94, 5.146, 5.295], [1.858, 6.798, 5.704], [3.353, 4.927, 9.982], [4.308, 0.776, 5.994], [6.292, 5.812, 10.906], [1.274, 7.344, 11.4], [6.03, 9.64, 8.967], [7.02, 7.79, 5.911], [6.286, 7.19, 11.719], [5.857, 9.781, 12.582], [7.302, 1.797, 8.38], [10.032, 8.626, 9.95], [4.41, 7.724, 5.549], [0.564, 7.515, 6.381], [6.841, 8.771, 11.843], [9.622, 7.086, 5.753], [4.414, 2.258, 5.245], [3.154, 2.054, 11.07], [0.609, 9.525, 12.511], [1.221, 1.483, 8.866], [6.127, 2.892, 8.42], [3.434, 6.524, 6.031], [2.176, 8.79, 15.829], [3.928, 3.719, 7.368], [5.436, 10.142, 5.636], [4.317, 1.161, 7.585], [8.194, 6.815, 6.504], [3.628, 3.622, 5.779], [8.135, 2.38, 7.096], [3.191, 5.955, 12.42], [0.884, 2.815, 6.363], [3.536, 6.479, 7.641], [10.146, 1.365, 9.19], [1.424, 10.497, 6.442], [8.848, 4.271, 8.608], [2.868, 0.084, 5.706], [5.616, 8.594, 6.2], [9.786, 3.466, 10.852], [0.703, 9.109, 6.123], [7.668, 5.026, 10.879], [3.164, 3.295, 12.108], [4.662, 10.017, 9.837], [10.112, 3.799, 6.274], [4.168, 2.401, 9.874], [4.033, 6.179, 9.136], [1.507, 2.741, 7.879], [5.631, 5.957, 9.408], [8.158, 8.606, 12.83], [3.547, 9.801, 10.961], [3.598, 7.398, 10.114], [3.475, 8.66, 12.213], [4.371, 3.548, 18.726], [10.042, 0.621, 22.226], [8.295, 10.005, 21.939], [1.854, 0.83, 17.632], [6.543, 9.683, 23.75], [8.294, 7.282, 21.747], [8.29, 2.032, 21.739], [6.497, 10.017, 18.189], [4.786, 0.607, 18.065], [3.081, 0.95, 20.153], [4.792, 8.536, 23.328], [6.47, 3.123, 20.005], [5.881, 2.326, 14.693], [1.291, 8.538, 23.331], [1.291, 4.759, 21.941], [4.175, 10.356, 15.366], [4.792, 10.006, 21.936], [8.291, 3.283, 23.325], [6.506, 6.002, 20.104], [8.292, 4.757, 21.939], [2.099, 8.722, 18.6], [6.316, 4.55, 18.619], [3.043, 1.99, 23.695], [3.046, 7.242, 23.704], [9.795, 9.263, 15.26], [6.542, 5.87, 22.23], [1.479, 3.369, 18.671], [8.197, 2.123, 19.525], [7.758, 0.467, 14.718], [4.79, 4.758, 21.94], [6.539, 7.242, 23.698], [6.541, 1.991, 23.693], [2.962, 6.155, 19.992], [6.658, 4.013, 16.677], [4.788, 7.283, 21.744], [4.772, 5.914, 17.87], [4.79, 2.032, 21.739], [10.038, 1.989, 23.698], [1.291, 10.007, 21.938], [3.041, 0.621, 22.224], [1.288, 7.285, 21.749], [6.586, 0.668, 20.035], [7.648, 2.136, 15.768], [8.293, 8.535, 23.33], [3.26, 9.801, 17.234], [3.04, 9.684, 23.751], [1.288, 2.034, 21.741], [4.79, 3.283, 23.325], [10.044, 9.682, 23.754], [10.039, 7.24, 23.707], [1.343, 1.618, 19.45], [10.041, 5.873, 22.233], [8.347, 7.149, 19.585], [1.29, 3.285, 23.327], [6.544, 0.62, 22.223], [3.04, 5.873, 22.232], [8.201, 8.228, 14.838], [10.032, 6.086, 20.188], [9.973, 1.107, 19.964], [4.846, 8.56, 17.878], [2.826, 4.803, 18.017], [6.019, 7.178, 16.859], [4.854, 1.868, 19.649], [6.541, 4.431, 23.753], [6.415, 6.694, 15.012], [8.432, 3.866, 18.64], [8.078, 3.897, 14.618], [2.627, 4.104, 16.241], [10.041, 4.43, 23.755], [1.204, 7.212, 19.568], [3.04, 4.431, 23.755], [8.881, 4.796, 16.538], [6.09, 4.418, 14.427], [9.319, 6.741, 15.579], [9.655, 2.68, 16.236], [1.274, 6.161, 17.816], [9.783, 0.355, 13.687], [5.76, 0.41, 14.191], [6.998, 8.598, 19.435], [9.359, 1.069, 11.799], [0.366, 7.995, 16.685], [2.519, 9.942, 14.027], [4.753, 7.16, 19.7], [1.765, 1.823, 10.34], [7.13, 8.883, 16.519], [3.5, 0.687, 11.889], [1.303, 2.397, 16.153], [7.604, 1.231, 17.709], [9.879, 8.108, 18.668], [7.558, 6.29, 17.807]]}, "structure_after_r2SCAN": {"cell_angstrom": [10.5, 10.5, 29.0], "elements": "O Si O O O O Si O O O Si O O Si O O Si Si Si O O Si O O O Si Si O Si O O O Si O O Si Si O O Si O Si O Si O O O O Si Si O O Si O O Si O O Si O O O O O O O Si O O O Si O O O Hf O O O O O Hf O O Hf O O Hf O O O Hf O O O Hf O O O Hf O Hf O O O O O O O O O O O Hf O O Hf Hf Hf O O Hf O O Hf Hf Hf Hf Hf Hf Hf O O O Hf Hf Hf O O O O O O Hf O Gd Gd O O O Gd Mg O O Gd Gd Mg O O O Gd O O O", "tags": "0100100010110011011101001011001101001001100010000001001000010111011011111122122211121122122121122121112221121222221121222221212221111111211112121111111111111111111", "positions_angstrom": [[7.891, 5.193, 6.384], [9.33, 1.905, 10.486], [6.822, 0.282, 8.113], [1.609, 0.13, 8.064], [1.392, 1.096, 14.306], [0.536, 1.276, 5.942], [8.693, 3.921, 7.048], [8.406, 7.182, 8.085], [2.061, 9.56, 10.34], [0.491, 7.145, 7.977], [9.058, 4.683, 10.135], [7.832, 1.934, 9.88], [2.058, 3.404, 5.434], [9.74, 7.282, 9.024], [9.832, 6.081, 10.09], [7.013, 9.041, 10.12], [4.563, 2.6, 8.322], [2.829, 7.232, 11.525], [3.674, 4.641, 11.516], [5.297, 4.684, 11.745], [5.439, 8.671, 7.817], [0.714, 8.865, 11.044], [3.94, 5.146, 5.295], [1.858, 6.798, 5.704], [3.275, 4.876, 9.946], [4.308, 0.776, 5.994], [6.255, 5.721, 10.844], [1.253, 7.336, 11.386], [6.03, 9.64, 8.967], [7.02, 7.79, 5.911], [6.192, 7.122, 11.601], [5.825, 9.687, 12.454], [7.302, 1.797, 8.38], [10.031, 8.633, 9.927], [4.41, 7.724, 5.549], [0.564, 7.515, 6.381], [6.814, 8.666, 11.74], [9.622, 7.086, 5.753], [4.414, 2.258, 5.245], [3.16, 2.002, 11.07], [0.588, 9.539, 12.483], [1.221, 1.483, 8.866], [6.127, 2.892, 8.42], [3.434, 6.524, 6.031], [2.23, 8.614, 15.719], [3.928, 3.719, 7.368], [5.436, 10.142, 5.636], [4.317, 1.161, 7.585], [8.194, 6.815, 6.504], [3.628, 3.622, 5.779], [8.135, 2.38, 7.096], [3.148, 5.902, 12.384], [0.884, 2.815, 6.363], [3.536, 6.479, 7.641], [10.141, 1.383, 9.163], [1.424, 10.497, 6.442], [8.848, 4.271, 8.608], [2.868, 0.084, 5.706], [5.616, 8.594, 6.2], [9.799, 3.454, 10.846], [0.703, 9.109, 6.123], [7.651, 4.979, 10.859], [3.136, 3.248, 12.104], [4.666, 10.004, 9.818], [10.112, 3.799, 6.274], [4.164, 2.389, 9.873], [4.006, 6.111, 9.114], [1.507, 2.741, 7.879], [5.597, 5.83, 9.342], [8.131, 8.451, 12.677], [3.568, 9.754, 10.949], [3.594, 7.332, 10.09], [3.49, 8.591, 12.169], [4.374, 3.445, 18.51], [9.984, 0.448, 21.971], [8.236, 9.832, 21.684], [1.786, 0.636, 17.442], [6.484, 9.51, 23.496], [8.235, 7.108, 21.492], [8.231, 1.859, 21.484], [6.462, 9.907, 17.985], [4.748, 0.503, 17.862], [3.035, 0.808, 19.908], [4.733, 8.362, 23.073], [6.45, 2.974, 19.762], [5.781, 2.167, 14.55], [1.232, 8.364, 23.076], [1.232, 4.586, 21.686], [4.233, 10.171, 15.289], [4.733, 9.833, 21.681], [8.232, 3.11, 23.07], [6.467, 5.869, 19.86], [8.234, 4.583, 21.684], [2.111, 8.52, 18.439], [6.307, 4.406, 18.4], [2.984, 1.817, 23.44], [2.988, 7.068, 23.449], [9.813, 9.209, 15.08], [6.483, 5.697, 21.975], [1.557, 3.193, 18.385], [8.154, 1.965, 19.295], [7.693, 0.34, 14.568], [4.731, 4.585, 21.685], [6.48, 7.069, 23.444], [6.482, 1.818, 23.438], [2.923, 5.958, 19.755], [6.599, 3.866, 16.474], [4.729, 7.11, 21.489], [4.767, 5.805, 17.644], [4.731, 1.859, 21.484], [9.98, 1.816, 23.443], [1.232, 9.834, 21.684], [2.983, 0.448, 21.969], [1.23, 7.112, 21.494], [6.524, 0.527, 19.803], [7.545, 2.023, 15.579], [8.234, 8.362, 23.075], [3.254, 9.651, 17.125], [2.982, 9.51, 23.496], [1.23, 1.861, 21.486], [4.732, 3.11, 23.07], [9.985, 9.508, 23.5], [9.98, 7.066, 23.452], [1.304, 1.477, 19.232], [9.982, 5.7, 21.978], [8.326, 6.996, 19.366], [1.231, 3.112, 23.072], [6.485, 0.446, 21.968], [2.982, 5.7, 21.977], [8.206, 8.2, 14.667], [9.982, 5.888, 19.939], [9.928, 0.968, 19.714], [4.848, 8.437, 17.755], [2.867, 4.712, 17.798], [6.039, 7.082, 16.69], [4.809, 1.753, 19.425], [6.482, 4.258, 23.498], [6.4, 6.575, 14.864], [8.407, 3.669, 18.353], [7.928, 3.78, 14.386], [2.772, 4.048, 16.001], [9.982, 4.257, 23.5], [1.154, 7.015, 19.353], [2.981, 4.258, 23.5], [8.836, 4.687, 16.209], [5.89, 4.289, 14.294], [9.288, 6.685, 15.365], [9.627, 2.452, 15.782], [1.244, 5.977, 17.597], [9.835, 0.495, 13.721], [5.723, 0.27, 14.068], [7.075, 8.485, 19.159], [9.356, 1.011, 11.749], [0.36, 7.881, 16.508], [2.533, 9.829, 13.956], [4.68, 7.004, 19.462], [1.767, 1.788, 10.342], [7.108, 8.785, 16.324], [3.53, 0.642, 11.869], [1.362, 2.359, 16.018], [7.578, 1.084, 17.487], [9.899, 7.972, 18.525], [7.568, 6.138, 17.59]]}, "run_times": ["melt and quench of 2 cells with the learned potential PET-MAD, 64 runs (163 atoms): 2,871 to 4,697 s each on 4 vCPUs (AMD EPYC).", "r²SCAN relaxation in VASP, 126 runs (163 atoms): 988 to 4,144 s each on 16 vCPUs (AMD EPYC, Intel Xeon).", "HSE06 single point in VASP, 4 runs (163 atoms): 1,244 to 1,640 s each on 16 vCPUs (AMD EPYC, Intel Xeon)."]}